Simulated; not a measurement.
{"formula": "BaAuSnGe2", "space_group": "I4mm", "property": "relaxed structure and formation energy", "method": {"name": "r²SCAN", "program": "our DFT code", "known_error": "On alloys and other crystals with few anions or none in our tests, it missed measured formation enthalpies by 0.05 eV per atom and volumes by 1.5% on average. Its competing phases and elements may have used any of our builds. Put on one zero, their energies agreed within 0.13 meV per atom in nine of ten, but about one magnetic run in fifty ended in another state."}, "notes": ["A learned potential took the relaxation's first steps, and DFT finished it. No distortion of lower symmetry was looked for, except any that an order of spins or orbitals brings, so the crystal may be unstable against one.", "The values with spin–orbit coupling rest on a further run, with no atom moved. All the others leave it out. In our tests on six compounds, our DFT code and VASP differed by 0.01 eV per atom on average in the coupling's effect on the formation energy.", "The hull is built from a list of measured and predicted phases of these elements, in the same method. Most of those were relaxed by a learned potential and then loosely by DFT, which in a few left the potential's cell as it was.", "In our tests the cohesive energies of 22 transition metals missed by 0.4 eV per atom on average, and a compound carries its elements' errors in proportion.", "The states at the Fermi level are averaged over about 0.1 eV.", "The formation energy is relative to bcc Ba, fcc Au, grey Sn and diamond Ge.", "Our list of phases has no other structure of this formula, so none was compared.", "r²SCAN puts grey tin, the reference for Sn, about 0.1 eV per atom too far below white tin, the metal (against the real difference in Mehl et al., arXiv:2010.07168). So a metal's formation energy can be about 0.1 eV too high for each Sn atom, as our fit to measured intermetallics also finds, with a wide scatter. That changes its energy above the hull only where elemental Sn is a competing phase."], "values": {"formation_energy_eV_per_atom": -0.488, "energy_above_hull_meV_per_atom": 37, "cohesive_energy_eV_per_atom": 3.78, "band_gap_eV": 0.0, "states_at_fermi_level_per_eV_per_atom": 0.24, "unenhanced_sommerfeld_coefficient_mJ_per_K2_per_mol_of_atoms": 0.57, "density_g_per_cm3": 8.01, "volume_Å3_per_atom": 24.8, "magnetic_order": "none", "formation_energy_with_spin_orbit_eV_per_atom": -0.501, "band_gap_with_spin_orbit_eV": 0.0, "states_at_fermi_level_with_spin_orbit_per_eV_per_atom": 0.25, "dimensions_of_bonding": 3, "is_polar": true, "nearest_neighbours_Å": {"Au–Ge": 2.64, "Au–Sn": 2.78, "Ba–Ge": 3.57}, "neighbours": {"Ba": "8 Ge (4 at 3.57 and 4 at 3.62 Å), 4 Sn at 3.63 Å and 5 Au (4 at 3.75 and 1 at 3.76 Å) [1 more Sn at 4.10 Å]", "Au": "4 Ge at 2.64 Å, 1 Sn at 2.78 Å and 5 Ba (4 at 3.75 and 1 at 3.76 Å)", "Sn": "1 Au at 2.78 Å, 4 Ge at 2.83 Å and 4 Ba at 3.63 Å [1 more Ba at 4.10 Å]", "Ge": "2 Au at 2.64 Å, 2 Sn at 2.83 Å, 4 Ge at 3.41 Å and 4 Ba (2 at 3.57 and 2 at 3.62 Å)"}, "lowest_mixture_of_other_formulas": [{"formula": "Ba4Au3Ge20", "space_group": "Pm-3n", "share_of_atoms": 0.482, "formation_energy_eV_per_atom": -0.365, "structure_is_from": "the Materials Project"}, {"formula": "BaAuSn2", "space_group": "Cmcm", "share_of_atoms": 0.271, "formation_energy_eV_per_atom": -0.675, "structure_is_by_analogy": true}, {"formula": "BaAu2Sn2", "space_group": "P4/nmm", "share_of_atoms": 0.161, "formation_energy_eV_per_atom": -0.641}, {"formula": "Ba2AuGe3", "space_group": "Fmmm", "share_of_atoms": 0.086, "formation_energy_eV_per_atom": -0.731, "structure_is_from": "OQMD"}], "energy_above_that_mixture_meV_per_atom": 37}, "structure": {"cell": {"a": 4.828, "c": 10.641}, "sites": [["Ba", "2a", 0, 0, 0], ["Au", "2a", 0, 0, 0.3533], ["Sn", "2a", 0, 0, 0.6146], ["Ge", "4b", 0, 0.5, 0.2534]], "relaxed_in": "r²SCAN", "before_relaxation": {"source": "a calculated one from the Open Quantum Materials Database", "space_group": "I4mm", "cell": {"a": 4.867, "c": 10.797}, "sites": [["Ba", "2a", 0, 0, 0], ["Au", "2a", 0, 0, 0.3574], ["Sn", "2a", 0, 0, 0.6159], ["Ge", "4b", 0, 0.5, 0.2546]]}}, "notes_on_the_results": {"notes": ["No moments survive from a start with parallel spins."]}, "run_times": {"relaxation_and_ground_state": ["The learned potential PET-MAD, first guess at the structure, which DFT may not use (5 atoms): 11 s on 4 vCPUs (Intel Xeon).", "Our DFT code, r²SCAN single point, 4 runs (5 atoms): from 10 s (256 k-points, light settings) to 21 s (800 k-points) on 4 vCPUs (AMD EPYC), summing to 60 s.", "Our DFT code, r²SCAN relaxation (5 atoms, 400 k-points, 5 steps): 23 s on 4 vCPUs (AMD EPYC).", "Our DFT code, r²SCAN relaxation (5 atoms, 800 k-points, 5 steps): 12 s on 16 vCPUs (AMD EPYC).", "Our DFT code, r²SCAN single point with band energies (5 atoms, 400 k-points, bands at 153 k-points): 29 s on 4 vCPUs (AMD EPYC).", "Our DFT code, r²SCAN single point with density of states (5 atoms, 147 k-points, 1,176-point k-mesh for the density of states): 17 s on 4 vCPUs (AMD EPYC).", "Our DFT code, r²SCAN+SOC single point with density of states (5 atoms, 147 k-points, 1,176-point k-mesh for the density of states): 15 s on 16 vCPUs (AMD EPYC).", "Together these used 17 vCPU-minutes."]}}